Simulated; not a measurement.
{"formula": "HfO2", "space_group": "Pca2_1", "property": "point defect", "of": {"defect": "Ni on Hf's site"}, "method": {"name": "r²SCAN supercell at one k-point, searched from several starting structures in PBEsol, relaxed in VASP, given its energies by single points in our DFT code, corrected for its size, and set against HSE06's band edges, with VASP's changes of energy in a larger supercell of 192 atoms", "program": "VASP 6.6.1 for the supercells' structures, with our DFT code for their energies, our DFT code for the band edges and the permittivity, and pydefect 0.10.1 for the correction", "known_error": "Twenty-nine levels of Ti to Cu, nearly all in tetrahedral semiconductors, were 0.2 eV from measured ones on average, but both in gaps of over 3.5 eV were 0.8 too high; formation energies were 0.5 eV off for Schottky and Frenkel pairs, nearly all in halides, and a like calculation of neutral oxygen vacancies was 0.8 eV off; those tests had no larger supercell. This method failed a later check on 3d metals on a host atom's site, though it would have passed without the cases in Ge. It missed 8 of 35 measured levels, and we allowed at most a fifth. With each missed one put at a band edge, it was off by 19% of the gap on average, and a guess of mid-gap by 23%. That leaves out 10 more, which it hadn't been run for. Of the 19 in hosts other than Ge it missed 1, and was off by 10%, against that guess's 24%. All those tests but the oxygen vacancies' had VASP's energies for the supercells, and not our DFT code's. The cells weren't relaxed again in our DFT code, which would usually change the energies only slightly. A capture's relaxation and emission peak are more sensitive to that."}, "notes": ["Charges from +2 to −4 were calculated, in a supercell of 96 atoms whose images lie 10.5 Å apart. There, at one mean-value k-point, away from Γ, VASP relaxed 79 defect structures with PBEsol, and then, with r²SCAN, the best at each charge that the defect held. A relaxation stops, often at its first step in the second functional, once it is predicted to gain under 4 meV more in the first or 8 meV in the second, and that gain is counted. One that runs out of steps may have up to 50 meV left. The size correction (after Kumagai and Oba) uses a static permittivity of 19 to 24 by axis.", "Where Ni has a partly filled d or f shell, its levels are less sure, since r²SCAN misplaces such a shell.", "The remaining notes are on the crystal's structure and ground state.", "The gap in r²SCAN is typically 20 to 30% too narrow, by our tests."], "values": {"host_band_gap_eV": 6.08, "stable_charges": [2, 1, 0, -1, -2, -4], "further_charges_may_be_stable": true, "transition_levels": [{"charges": "+2/+1", "above_valence_band_eV": 0.92, "below_conduction_band_eV": 5.16}, {"charges": "+1/0", "above_valence_band_eV": 0.98, "below_conduction_band_eV": 5.1}, {"charges": "0/-1", "above_valence_band_eV": 1.43, "below_conduction_band_eV": 4.65}, {"charges": "-1/-2", "above_valence_band_eV": 1.94, "below_conduction_band_eV": 4.14}, {"charges": "-2/-4", "above_valence_band_eV": 5.11, "below_conduction_band_eV": 0.97}], "formation_energy_with_fermi_level_at_valence_band_top_eV": {"+2": 0.82, "+1": 1.75, "0": 2.73, "-1": 4.16, "-2": 6.1, "-3": 11.22, "-4": 16.32}, "formation_energy_with_fermi_level_in_mid_gap_eV": 0.02, "growth_for_these_energies": {"favours_the_defect": "most", "chemical_potentials_from_elements_at_0_K_eV": {"Ni": -1.24, "Hf": -9.14}, "in_equilibrium_with": ["O₂ gas at 1000 K and 1 bar", "solid NiO from the Materials Project"]}, "unpaired_electrons": {"+2": 0, "+1": 1, "0": 0, "-1": 1, "-2": 2, "-4": 0}, "capture_of_a_carrier": {"charge_before": -1, "captures": "electron", "zero_phonon_line_eV": 4.14, "relaxation_energy_eV": 1.07, "mean_phonon_energy_meV": 66, "huang_rhys_factor": 16.2, "classical_barrier_to_nonradiative_capture_eV": 2.21, "emission_peak_if_radiative_eV": 3.07, "emission_width_at_300_K_eV": 0.68}}, "structure": {"cell": {"a": 5.247, "b": 5.031, "c": 5.06}, "sites": [["Hf", "4a", 0.0325, 0.233, 0], ["O", "4a", 0.133, 0.43, 0.3602], ["O", "4a", 0.2321, 0.9611, 0.7499]], "relaxed_in": "r²SCAN", "starting_structure": "a calculated one from the Materials Project"}, "ground_state": {"method": "r²SCAN", "program": "our DFT code", "energy_above_hull_meV_per_atom": 20, "magnetic_order": "none"}, "notes_on_the_results": {"notes": ["Aligned by the mean electrostatic potential, HSE06's valence-band top lies 0.71 eV below r²SCAN's, and its conduction-band bottom 0.47 eV above r²SCAN's, whose gap is 4.90 eV with the supercell's settings. These values leave out spin–orbit coupling, which narrows the ground state's gap by 0.05 eV. Unless it is said below, a deep level stays put while those edges move, so its depth changes by that edge's shift.", "The formation energies and levels are from single points in our DFT code with r²SCAN, at the same k-point, on the structures that VASP relaxed: the perfect cell's and the defect's at charges of +2, +1, 0, −1, −2, −3 and −4. The elements' energies are our DFT code's too, as the chemical potentials are. The structures, the spins, the orbitals that decide which states count, the changes in the larger supercell and the relaxation that follows a capture are VASP's. So are r²SCAN's own gap and band edges above, and the energy by which the perfect crystal traps a carrier, which therefore compares only roughly with the energies here.", "With r²SCAN, VASP also relaxed the states that are stable or nearly so in a larger supercell, of 192 atoms whose images lie 14.3 Å apart, and corrected them likewise. That changed their energies by +0.07 eV at +2, +0.01 eV at +1, +0.01 eV at 0, +0.01 eV at −1, +0.04 eV at −2, +0.01 eV at −3 and +0.11 eV at −4. The results include those changes, while the structures, the relaxation that follows a capture and any other state's energy are the first cell's. Counting from the valence-band top, the first cell alone gave (+2/0) at 0.98 eV; (0/−1) at 1.43 eV; (−1/−2) at 1.92 eV; (−2/−4) at 5.08 eV.", "The level (−2/−4) takes more than one electron at once, but there the charge −3 lies 0.01 eV higher, so near that a negative U isn't shown.", "At a charge of −2, with two unpaired electrons and 86% of the atoms' spin on one Ni, it has 5 O at 2.01 to 2.16 Å, where Hf had 7 O at 2.03 to 2.24 Å (of which 2 O are now 2.56 to 2.76 Å away), and lies 0.3 Å off the site. At a charge of −1, with one unpaired electron and 76% of the atoms' spin on one Ni, it has 5 O at 1.94 to 2.02 Å, where Hf had 7 O at 2.03 to 2.24 Å (of which 2 O are now 2.58 to 2.82 Å away), and lies 0.3 Å off the site. At a charge of 0, it has 6 O at 1.89 to 2.05 Å, where Hf had 7 O at 2.03 to 2.24 Å (of which 1 O is now 2.95 Å away), and lies 0.4 Å off the site. At a charge of −4, it has 3 O at 1.86 to 2.13 Å, where Hf had 7 O at 2.03 to 2.24 Å (of which 4 O are now 2.76 to 3.73 Å away), and lies 1.3 Å off the site. At a charge of +1, with one unpaired electron and 74% of the atoms' spin on one O, it has 6 O at 1.87 to 1.99 Å, where Hf had 7 O at 2.03 to 2.24 Å (of which 1 O is now 2.93 Å away), and lies 0.4 Å off the site.", "At a charge of −1 the defect can capture an electron from the conduction-band bottom, which frees 4.14 eV. The atoms then move, by 2.1 amu^½ Å in mass-weighted distance, and give 1.07 eV to phonons, so the emission peaks at 3.07 eV. Of that relaxation, 0.34 eV is the correction for the cell's size, mostly for the ions' polarisation beyond it. The motion and its forces are only those within the cell. By the forces that set off that motion, the phonons' mean energy is 66 meV, and so the Huang–Rhys factor is 16. That makes the band 0.62 eV wide at half its height in the cold, and 0.68 eV at 300 K. The two states' parabolas cross 2.2 eV up, which is the classical barrier to capture without light. Any error in HSE06's gap passes into these energies. Stiff modes rule the phonons' mean energy, so the Huang–Rhys factor is a lower bound. This isn't the light of a transition within Ni's own d or f shells, which wasn't calculated. The electron is taken from its band's edge, though by this method it first traps itself in this crystal, by 0.36 eV, which would lower the zero-phonon line by as much. In our tests in GaN, this method's emission peaks were 0.15 to 0.9 eV too low.", "O₂ is taken as no richer than at 1000 K and 1 bar, and all else is at 0 K. With the Fermi level less than 3.03 eV below the conduction-band bottom its energy is below zero, so it would form until it had pushed the Fermi level back.", "The charge +1 is stable by only 0.03 eV, which is within this method's error, so it may not be stable at all. Its structure at a charge of +2 isn't described here, and may differ by bonds that are broken or made. Only the nearest neighbours are listed, so longer bonds may be left out. HSE06 often makes so wide a gap too narrow, by a few tenths of an eV or, in the widest, by over 2 eV, so levels may lie further from one edge or both than is given, and one just inside the true gap may be missed. The edges' error also passes into the formation energies of charged states, and of those with a shallow or localised carrier.", "The functionals r²SCAN and HSE06 agree that this defect can turn positive (a donor level) or negative (an acceptor level), but not on its charges: in r²SCAN it is stable at a charge of +2, +1, 0, −1, −2 and −4; in HSE06 at +2, −1, −2, −3 and −4. A level counts here however deep it is, and needn't dope the crystal. Further charges may be stable in r²SCAN. The defect has no settled list of charges in DD-RSH-CAM. The one level that can be compared is (−1/−2): r²SCAN and HSE06 put it 32% and 21% of the way up their gaps, and differ by 11% of the gap. Levels that aren't settled in DD-RSH-CAM are left out of this comparison, and the functionals may differ more on those. These results aren't independent: each hybrid starts from r²SCAN's structures and spins and tries no other charge, and r²SCAN takes HSE06's band edges. The programs differ too, since r²SCAN's energies are our DFT code's and a hybrid's are VASP's, which can account for part of any disagreement. In r²SCAN, the two programs put this defect's levels up to 0.12 eV apart, or 2.0% of the gap.", "The remaining notes are on the crystal's structure and ground state.", "The crystal lies 20 meV per atom above another structure of this formula, a measured one (COD 1528988) in space group P2_1/c."]}, "run_times": {"this_property": ["Our DFT code, r²SCAN single point, 9 runs: from 13 s (12 atoms, 96 k-points) to 2.6 min (96 atoms, 1 k-point, spin-polarised, charged cell) on 4 vCPUs, summing to 13 min.", "Our DFT code, HSE06 single point with band energies (12 atoms, 36 k-points, bands at 10 k-points): 60 s on 16 vCPUs (AMD EPYC).", "Our DFT code, r²SCAN single point with band energies (12 atoms, 128 k-points, bands at 4 k-points): 17 s on 4 vCPUs (AMD EPYC).", "Our DFT code, r²SCAN DFPT Γ-point phonons, permittivity and Born charges with their ground state (12 atoms, 96 k-points, further k-points of its own for the field's response): 32 s on 16 vCPUs (AMD EPYC).", "pydefect, finite-size charge corrections, 72 runs: 1 to 3 s each on 4 vCPUs, summing to 3.2 min.", "Its runs, timed or not, include those on the perfect crystal, and any on an element, but not those behind its hull of competing phases."]}}